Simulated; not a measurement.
{"formula": "C10H7Cl2NO", "space_group": "P-1", "property": "Bader charges", "method": {"name": "r²SCAN+rVV10, with Bader's analysis of the density", "program": "our DFT code", "known_error": "In our tests on over 100 crystals, our DFT code's and VASP's mean charges of an element differed by 0.01 e in the median, and by about 0.3 e at most, in perchlorates, where our DFT code's match a calculation with all the electrons."}, "notes": ["Sites are numbered by element in the order of the structure's list, and are given only where an element's atoms differ by 0.05 e or more.", "A Bader charge is not an oxidation state: in a salt it's usually smaller, and in an alloy it also counts how the atoms share the space.", "Our own script averages the atoms' charges, and gives any maximum of the density on a bond between two like atoms of a non-metal or metalloid to those atoms.", "The remaining notes are on the crystal's structure and ground state.", "In a crystal of molecules, the gap in r²SCAN+rVV10 was typically 35 to 45% narrower than by G₀W₀ in our tests."], "values": {"mean_charges_e": {"C": 0.24, "H": 0.08, "O": -1.16, "N": -1.3, "Cl": -0.24}, "charges_of_unlike_sites_e": {"C1": 0.44, "C2": -0.02, "C3": 0.55, "C4": -0.01, "C5": 0.0, "C6": 0.53, "C7": 0.03, "C8": 0.05, "C9": 0.78, "C10": 0.07, "H1": 0.05, "H2": 0.05, "H3": 0.09, "H4": 0.07, "H5": 0.08, "H6": 0.13, "H7": 0.06}, "mean_basin_volumes_Å3": {"C": 9.2, "H": 6.3, "O": 13.8, "N": 15.1, "Cl": 29.4}}, "structure": {"cell": {"a": 7.173, "b": 8.768, "c": 8.866, "alpha": 115.48, "beta": 102.98, "gamma": 104.95}, "sites": [["C", "2i", 0.2034, 0.4278, 0.2781], ["C", "2i", 0.2116, 0.7872, 0.1729], ["C", "2i", 0.2121, 0.698, 0.2732], ["C", "2i", 0.2306, 0.9657, 0.2506], ["C", "2i", 0.229, 0.7888, 0.4504], ["C", "2i", 0.2497, 0.0642, 0.4318], ["C", "2i", 0.2475, 0.9729, 0.5319], ["C", "2i", 0.2671, 0.0803, 0.7126], ["C", "2i", 0.2895, 0.331, 0.6698], ["C", "2i", 0.2875, 0.2599, 0.7847], ["H", "2i", 0.0744, 0.4153, 0.3244], ["H", "2i", 0.188, 0.2914, 0.182], ["H", "2i", 0.1975, 0.7098, 0.0345], ["H", "2i", 0.2336, 0.037, 0.1767], ["H", "2i", 0.2308, 0.7227, 0.529], ["H", "2i", 0.3002, 0.3429, 0.9218], ["H", "2i", 0.3517, 0.4983, 0.3937], ["O", "2i", 0.1971, 0.5233, 0.1821], ["N", "2i", 0.2716, 0.2424, 0.5031], ["Cl", "2i", 0.2674, 0.9853, 0.8477], ["Cl", "2i", 0.3225, 0.5618, 0.7597]], "relaxed_in": "r²SCAN+rVV10", "starting_structure": "a measured one from the Crystallography Open Database"}, "ground_state": {"method": "r²SCAN+rVV10", "program": "our DFT code", "energy_above_hull_meV_per_atom": 309, "magnetic_order": "none"}, "notes_on_the_results": {"notes": ["The remaining notes are on the crystal's structure and ground state.", "Its volume ends 7% smaller than in the measured structure from which it began. The calculation leaves out thermal and zero-point expansion."]}, "run_times": {"this_property": ["Our DFT code, r²SCAN+rVV10 single point with Bader charges (42 atoms, 96 k-points): 29 s on 16 vCPUs (AMD EPYC)."]}}